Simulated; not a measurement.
{"formula": "Hf3Si2", "space_group": "P4/mbm", "property": "lattice thermal conductivity", "of": {"temperature_K": 300}, "method": {"name": "the phonons' Boltzmann equation with three-phonon, four-phonon and isotope scattering but none by electrons, and wave-like tunnelling between branches, on forces from r²SCAN", "program": "The DFT code, phono3py 4.13 and FourPhonon 1.3, with our own scripts for the force constants", "known_error": "In our test on six metals, against the lattice's part in published calculations that have the electrons' scattering, three came within 15% and three were about 2 to 4 times too high, and four carbides and nitrides that we checked for their high values were 4 to 9 times too high."}, "notes": ["The conductivity is a mean over directions, for the perfect lattice as it is at 0 K, whether or not that survives to this temperature.", "The force constants were fitted to the forces in 82 randomly displaced supercells, without the long-range forces of Born charges, which need a gap.", "In r²SCAN the crystal has no gap, or one of under 0.1 eV. Heat that electrons carry, which is most of a good metal's, is left out, and so is their scattering of phonons. In our test, InAs, InSb and black phosphorus, whose calculated gaps are under 0.1 eV, came within 13% of their measured conductivities. Cu, TiC and θ-TaN came within 15% of the lattice's part in published calculations that have that scattering, but W was 4 times as high. Al was about 2 to 3.5 times as high as published even without it.", "The strongest bonds set the cubic forces' share, which says little of a loosely held atom.", "The carriers' medians are weighted by the heat that each mode carries, and that of the free path needn't be the product of the other two. These medians follow whichever modes still carry the heat, so more scattering can raise them.", "Branches are counted from the lowest at each wavevector.", "The phonons' mesh has 1,215 wavevectors, and a listed mode's share of the heat is that of all its equivalent wavevectors together. The modes nearest Γ also stand for the longer waves that the mesh misses, so their shares, and those of the lowest frequencies, depend on the mesh.", "The grains' walls are taken to scatter every phonon.", "The heat capacity and the diffusivity too are the vibrations' alone.", "The supercells' electrons are smeared by 0.2 eV, which weakens any anomaly that comes from the Fermi surface.", "Wavevectors q are in the reciprocal axes of the conventional cell.", "The values leave out spin–orbit coupling."], "caution": "Some of these results are doubtful; see the notes after them.", "structure": {"cell": {"a": 7.001, "c": 3.659}, "sites": [["Hf", "2a", 0, 0, 0], ["Hf", "4h", 0.1731, 0.6731, 0.5], ["Si", "4g", 0.3765, 0.8765, 0]], "relaxed_in": "r²SCAN", "starting_structure": "a calculated one from the Materials Project"}, "values": {"conductivity_W_per_m_K": 34, "conductivity_by_axis_W_per_m_K": {"a": 34, "b": 34, "c": 36}, "isotopically_pure_conductivity_W_per_m_K": 41, "conductivity_in_100_nm_grains_W_per_m_K": 14, "lattice_thermal_diffusivity_mm2_per_s": 16, "isochoric_heat_capacity_MJ_per_m3_K": 2.1, "heat_carriers": {"median_free_path_nm": 160, "median_speed_km_per_s": 2.3, "median_lifetime_ps": 78, "percent_of_heat_capacity_that_carries_half_the_heat": 3.5}, "frequency_below_which_heat_is_carried_cm-1": {"50%": 83, "90%": 121}, "percent_of_heat_by_frequency_cm-1": {"0 to 40": 11, "40 to 60": 16, "60 to 80": 20, "80 to 100": 16, "100 to 120": 26, "120 to 140": 9, "over 140": 2}, "percent_of_heat_by_branch": {"1": 19, "2": 13, "3": 25, "4": 8, "5": 10, "6": 6, "7 to 30": 18}, "modes_that_carry_the_most_heat": [{"branch": 3, "at": "q = (1/9, 0, 0)", "equivalent_wavevectors": 4, "frequency_cm-1": 28, "speed_km_per_s": 5.2, "lifetime_ps": 210, "percent_of_heat": 2.1}, {"branch": 3, "at": "q = (2/9, 1/9, 1/15)", "equivalent_wavevectors": 16, "frequency_cm-1": 68, "speed_km_per_s": 4.6, "lifetime_ps": 78, "percent_of_heat": 1.8}, {"branch": 3, "at": "q = (1/9, 0, 1/15)", "equivalent_wavevectors": 8, "frequency_cm-1": 42, "speed_km_per_s": 5.0, "lifetime_ps": 89, "percent_of_heat": 1.6}, {"branch": 3, "at": "q = (0, 0, 1/15)", "equivalent_wavevectors": 2, "frequency_cm-1": 27, "speed_km_per_s": 4.4, "lifetime_ps": 290, "percent_of_heat": 1.3}, {"branch": 3, "at": "q = (2/9, 1/9, 0)", "equivalent_wavevectors": 8, "frequency_cm-1": 59, "speed_km_per_s": 4.6, "lifetime_ps": 110, "percent_of_heat": 1.3}, {"branch": 3, "at": "q = (1/9, 1/9, 0)", "equivalent_wavevectors": 4, "frequency_cm-1": 38, "speed_km_per_s": 4.9, "lifetime_ps": 150, "percent_of_heat": 1.2}, {"branch": 3, "at": "q = (1/9, 1/9, 1/15)", "equivalent_wavevectors": 8, "frequency_cm-1": 50, "speed_km_per_s": 4.9, "lifetime_ps": 76, "percent_of_heat": 1.2}, {"branch": 3, "at": "q = (2/9, 0, 1/15)", "equivalent_wavevectors": 8, "frequency_cm-1": 63, "speed_km_per_s": 4.7, "lifetime_ps": 82, "percent_of_heat": 1.0}], "heat_capacity_weighted_anharmonic_linewidth_percent_of_frequency": 0.16, "cubic_forces_at_classical_thermal_displacements_percent_of_harmonic": 12, "four_phonon_percent_of_heat_carrying_phonons_scattering": 13, "tunnelling_percent_of_conductivity": 0}, "ground_state": {"method": "r²SCAN", "program": "dft", "energy_above_hull_meV_per_atom": 0, "magnetic_order": "none"}, "notes_on_the_results": {"notes": ["Its phonons live so long that scattering by electrons, which is left out, may well dominate. So the conductivity may be several times too high, and fall too fast with temperature.", "The conductivity would be 20% higher without four-phonon scattering, and 3% lower in the relaxation-time approximation.", "Our own correction for the longest sound waves, which phono3py's mesh samples poorly, gives 5% of the conductivity.", "A separate calculation of its harmonic spectrum, by frozen waves, found no imaginary mode at its own wavevectors."]}, "run_times": {"this_property": ["Drawing of randomly displaced supercells: 1 s on 4 vCPUs (AMD EPYC).", "r²SCAN single point, 86 runs: from 32 s (30 atoms, 48 k-points) to 4.2 min (50 atoms, 4×4×4 k-mesh) on 16 vCPUs, summing to 2.1 h.", "phono3py and FourPhonon, phonon Boltzmann transport with three-phonon scattering and randomly sampled four-phonon processes, after a fit of force constants to given forces (10 atoms, 1,215 three-phonon q-points): 4.6 min on 16 vCPUs (Intel Xeon).", "Together these used 35 vCPU-hours."]}}